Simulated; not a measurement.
{"formula": "CsNbCl6", "space_group": "C2/c", "property": "Bader charges", "method": {"name": "r²SCAN+rVV10, with Bader's analysis of the density", "program": "our DFT code", "known_error": "In our tests on over 100 crystals, our DFT code's and VASP's mean charges of an element differed by 0.01 e in the median, and by about 0.3 e at most, in perchlorates, where our DFT code's match a calculation with all the electrons."}, "notes": ["A Bader charge is not an oxidation state: in a salt it's usually smaller, and in an alloy it also counts how the atoms share the space.", "Our own script averages the atoms' charges, and gives any maximum of the density on a bond between two like atoms of a non-metal or metalloid to those atoms.", "The remaining notes are on the crystal's structure and ground state.", "The gap of a halide in r²SCAN+rVV10 is typically 25 to 35% too narrow, by our tests."], "values": {"mean_charges_e": {"Cs": 0.89, "Nb": 2.47, "Cl": -0.56}, "mean_basin_volumes_Å3": {"Cs": 35.6, "Nb": 10.7, "Cl": 29.7}}, "structure": {"cell": {"a": 12.072, "b": 6.224, "c": 12.191, "beta": 101.36}, "sites": [["Cs", "4e", 0, 0.1054, 0.25], ["Nb", "4c", 0.25, 0.25, 0], ["Cl", "8f", 0.0794, 0.3947, 0.8971], ["Cl", "8f", 0.1508, 0.0597, 0.538], ["Cl", "8f", 0.2147, 0.4159, 0.1645]], "relaxed_in": "r²SCAN+rVV10", "starting_structure": "a calculated one from the Materials Project"}, "ground_state": {"method": "r²SCAN+rVV10", "program": "our DFT code", "energy_above_hull_meV_per_atom": 0, "magnetic_order": "none"}, "run_times": {"this_property": ["Our DFT code, r²SCAN+rVV10 single point with Bader charges (16 atoms, 100 k-points): 18 s on 16 vCPUs (AMD EPYC)."]}}